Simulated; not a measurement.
{"material": "amorphous SiO₂/largely crystalline HfO₂ with an oxide layer of 50% La and 50% Nb", "family": "dipole layers between amorphous silica and largely crystalline hafnia", "design": {"dopant": "La", "codopant": "Nb", "share": 50}, "added_cations_1e14_per_cm2": {"La": 3.63, "Nb": 3.63}, "method": "Learned potentials made this structure. NEP89 quenched the two films, and PET-MAD relaxed them, and then, with every mass set to 25 u, melted the middle of the stack at 5000 K, held it at 3200 K for 4.5 ps, cooled it to 1400 K in 9 ps and then to 100 K, and relaxed it. r²SCAN at 500 eV (PAW, Γ point, dipole correction) then relaxed it for up to 12 steps, towards 0.12 eV/Å. Atoms tagged 0 stayed where the potentials put them, and those tagged 2 moved as one body. The undoped stacks' and crystalline oxides' values were calculated beforehand in the DFT code, with the same PAW files. A threshold shift is the vacuum step of a blank, which is the same stack with a layer of HfO₂, less this stack's.", "check_against_measurements": "This method missed its check: for six elements, differences between mean shifts were 0.32 V off, where 0.25 was allowed and predicting no change gives 0.44. That supports a large change's direction, and not its size. The other quantities are unchecked. No measured shift was compared for Nb.", "limits": "There is no silicon channel, gate metal or fixed charge, and the layer was put at the interface by hand. The potentials have no explicit long-range electrostatics. PET-MAD's energies favour large dipoles more than r²SCAN's do, so it probably exaggerates differences between layers. The slab's free faces can set its gap. The melt's height is fixed by an assumed volume for each oxide, which the added thickness mostly repeats.", "note": "This is one small glass. Its step scatters from glass to glass by 0.6 to 1.2 V, depending on the layer, so only the mean of many is a prediction. A state's shares are as the DFT code divides it among the atoms, and another division would give other shares.", "zero_of_the_shifts": "The blank only adds HfO₂ to HfO₂, which should shift nothing, yet its vacuum step lies 0.26 ± 0.05 V from that of the stack with no layer, for an unknown cause. So the zero of these shifts is unsure by about that much, and those from the blank were mostly more negative than the measured ones.", "threshold_shift_of_all_cells_V": {"mean": -0.347, "standard_error": 0.067, "cells": 127, "mean_from_the_stack_with_no_layer": -0.077}, "r2SCAN": {"vacuum_step_hafnia_less_silica_eV": -1.996, "slab_gap_eV": 3.489, "highest_filled_state_shares": {"O": 0.95, "Si": 0.01, "Hf": 0.02, "La": 0.02, "Nb": 0.01}, "lowest_empty_state_shares": {"O": 0.31, "Si": 0.0, "Hf": 0.05, "La": 0.0, "Nb": 0.64}, "threshold_shift_V": 0.171, "largest_force_left_eV_per_angstrom": 0.718, "dopants": {"La": {"effective_coordination_number": 5.3, "oxygen_bond_angstrom": 2.426, "share_of_its_oxygens_on_Si": 0.45, "share_of_its_oxygens_on_Hf": 0.36}, "Nb": {"effective_coordination_number": 4.63, "oxygen_bond_angstrom": 1.919, "share_of_its_oxygens_on_Si": 0.28, "share_of_its_oxygens_on_Hf": 0.5}}, "Si_O_Si_bridges": 42, "oxygens_on_one_Si": 12, "O_O_bonds": 0}, "structure_from_the_learned_potentials": {"cell_angstrom": [10.5, 10.5, 30.0], "elements": "O Si O O O O O O Si Si O O O Si O O O Si O O Si O O O Si Si O Si Si Si Si O O O O O O Si Si O Si O Si O O O O O Si Si O O O Si O O O Si O O Si O Si O O Si Si O O O O O Hf O O O Hf O O O O O O O O O Hf O Hf O O O O O O O Hf O O O O O Hf O Hf O O O Hf O Hf Hf Hf O O O Hf O Hf Hf O O O Hf Hf O Hf O Hf O O Hf O O O Hf O Hf Hf Hf O Hf O O O La O O O O O O O O Nb O O O La Nb La O O O O Nb Nb La", "tags": "110000110001111101010001101100011000100010010101110001001001010101101000212111222211222212122122111221111212222212121111211221222122111112122111111111111111111111111111", "positions_angstrom": [[5.745, 0.387, 15.354], [0.736, 1.229, 9.475], [7.84, 9.416, 5.84], [8.157, 5.403, 7.63], [1.144, 0.239, 6.087], [3.814, 4.537, 5.828], [5.865, 8.94, 10.719], [6.736, 0.832, 9.876], [5.002, 1.686, 6.363], [2.759, 5.348, 6.79], [5.724, 2.92, 5.617], [3.298, 1.766, 11.638], [4.202, 0.108, 9.659], [3.17, 0.274, 10.911], [6.711, 5.106, 12.091], [4.688, 7.033, 12.201], [7.448, 3.324, 9.138], [10.104, 7.474, 11.534], [1.737, 1.59, 8.209], [3.593, 9.567, 11.946], [8.158, 5.497, 6.002], [0.932, 2.723, 5.889], [3.029, 6.828, 6.209], [8.954, 4.928, 10.165], [0.274, 2.926, 16.174], [9.995, 9.21, 8.893], [9.912, 8.516, 10.318], [8.308, 5.269, 11.701], [6.322, 9.556, 6.406], [4.019, 7.942, 6.824], [8.679, 4.283, 8.68], [5.371, 5.72, 10.103], [9.212, 4.395, 12.699], [1.177, 5.092, 6.689], [6.14, 9.698, 8.024], [0.122, 8.522, 5.844], [9.602, 6.786, 14.895], [4.744, 5.787, 8.686], [5.435, 4.437, 6.071], [9.903, 0.354, 8.942], [5.205, 5.589, 11.69], [5.652, 0.36, 5.746], [0.051, 3.935, 6.467], [4.102, 4.403, 12.031], [9.838, 3.474, 7.862], [5.251, 2.894, 10.35], [8.956, 8.503, 7.88], [0.671, 1.665, 15.284], [9.698, 8.33, 14.28], [6.252, 2.262, 9.262], [4.578, 7.365, 8.261], [5.369, 8.294, 5.992], [9.338, 4.465, 5.513], [4.972, 8.654, 12.079], [8.583, 6.984, 5.602], [2.973, 9.179, 6.734], [1.642, 0.204, 10.42], [1.333, 9.26, 6.691], [5.412, 1.902, 7.908], [0.405, 2.526, 10.352], [9.041, 8.372, 6.258], [5.685, 9.027, 13.456], [1.845, 1.586, 6.589], [8.607, 6.858, 11.833], [5.596, 4.886, 7.633], [4.576, 2.797, 11.81], [5.75, 10.074, 9.551], [3.397, 1.702, 6.18], [0.679, 6.296, 11.359], [3.217, 5.222, 8.373], [0.969, 8.95, 8.248], [6.674, 5.241, 5.373], [6.511, 7.763, 24.201], [8.216, 8.967, 14.256], [10.467, 6.024, 24.574], [4.171, 5.996, 20.936], [7.92, 9.521, 18.908], [9.397, 2.465, 21.08], [2.409, 9.52, 24.622], [5.214, 9.512, 24.571], [2.727, 4.265, 22.798], [0.008, 4.276, 22.611], [4.119, 9.512, 20.917], [9.058, 0.843, 18.889], [2.41, 6.014, 24.616], [7.983, 0.766, 22.81], [6.509, 0.763, 24.198], [7.655, 9.516, 24.627], [0.103, 4.025, 20.498], [0.014, 0.767, 22.614], [9.583, 8.163, 18.826], [10.459, 2.527, 24.565], [2.733, 0.765, 22.806], [6.515, 2.465, 17.003], [5.264, 7.757, 22.613], [7.986, 7.77, 22.817], [2.962, 9.38, 18.967], [4.188, 2.576, 20.973], [3.73, 2.209, 16.82], [5.257, 4.262, 22.605], [2.403, 2.519, 24.616], [7.102, 7.552, 18.998], [5.329, 0.794, 20.511], [9.281, 9.551, 20.968], [7.822, 2.559, 18.456], [0.016, 7.781, 22.622], [1.738, 4.689, 19.569], [7.98, 4.271, 22.805], [3.848, 6.014, 23.088], [7.65, 2.516, 24.616], [9.098, 6.02, 23.101], [1.26, 4.268, 24.194], [2.754, 2.78, 18.695], [5.263, 0.759, 22.61], [1.481, 9.528, 17.604], [5.212, 6.008, 24.566], [3.161, 6.031, 19.144], [1.311, 9.798, 20.331], [0.157, 8.069, 20.508], [5.633, 7.771, 20.537], [5.208, 2.515, 24.563], [5.654, 7.667, 15.831], [1.244, 3.01, 17.464], [1.265, 7.77, 24.204], [1.26, 0.769, 24.199], [3.764, 0.89, 19.083], [3.849, 9.516, 23.093], [7.655, 6.013, 24.625], [9.093, 2.52, 23.091], [6.433, 0.58, 18.735], [10.465, 9.528, 24.585], [3.844, 2.516, 23.087], [6.664, 2.521, 20.252], [3.96, 9.701, 17.134], [6.646, 9.522, 20.577], [5.108, 0.839, 17.219], [6.834, 4.588, 18.708], [6.505, 4.264, 24.193], [10.409, 0.79, 20.463], [9.102, 9.52, 23.105], [2.734, 7.768, 22.809], [5.522, 4.179, 20.463], [1.263, 2.248, 20.074], [9.594, 6.077, 20.75], [8.912, 5.952, 17.344], [0.513, 7.523, 17.03], [0.297, 4.333, 15.272], [10.428, 8.384, 12.853], [4.322, 7.773, 19.006], [4.144, 5.36, 14.814], [2.702, 8.038, 14.91], [6.784, 5.907, 20.811], [9.181, 3.159, 16.674], [2.824, 6.364, 17.15], [9.002, 5.07, 15.667], [0.107, 9.092, 15.364], [4.2, 4.244, 18.852], [7.47, 9.417, 16.924], [2.081, 10.395, 15.538], [3.9, 6.933, 15.671], [5.426, 3.403, 15.09], [5.406, 2.395, 13.096], [9.169, 4.106, 19.16], [1.723, 7.462, 19.397], [7.355, 4.733, 15.089], [8.07, 5.88, 19.262], [6.596, 9.215, 15.205], [0.793, 4.121, 11.846]]}, "structure_after_r2SCAN": {"cell_angstrom": [10.5, 10.5, 30.0], "elements": "O Si O O O O O O Si Si O O O Si O O O Si O O Si O O O Si Si O Si Si Si Si O O O O O O Si Si O Si O Si O O O O O Si Si O O O Si O O O Si O O Si O Si O O Si Si O O O O O Hf O O O Hf O O O O O O O O O Hf O Hf O O O O O O O Hf O O O O O Hf O Hf O O O Hf O Hf Hf Hf O O O Hf O Hf Hf O O O Hf Hf O Hf O Hf O O Hf O O O Hf O Hf Hf Hf O Hf O O O La O O O O O O O O Nb O O O La Nb La O O O O Nb Nb La", "tags": "110000110001111101010001101100011000100010010101110001001001010101101000212111222211222212122122111221111212222212121111211221222122111112122111111111111111111111111111", "positions_angstrom": [[7.018, 0.752, 14.813], [0.756, 1.201, 9.481], [7.84, 9.416, 5.84], [8.157, 5.403, 7.63], [1.144, 0.239, 6.087], [3.814, 4.537, 5.828], [5.953, 8.981, 10.729], [6.734, 0.87, 9.885], [5.002, 1.686, 6.363], [2.759, 5.348, 6.79], [5.724, 2.92, 5.617], [3.275, 1.825, 11.581], [4.224, 0.081, 9.666], [3.204, 0.295, 10.903], [6.856, 5.097, 12.061], [4.908, 7.102, 12.288], [7.448, 3.324, 9.138], [10.319, 7.407, 11.404], [1.737, 1.59, 8.209], [3.766, 9.712, 12.063], [8.158, 5.497, 6.002], [0.932, 2.723, 5.889], [3.029, 6.828, 6.209], [8.959, 4.986, 10.122], [1.496, 3.219, 15.553], [9.995, 9.21, 8.893], [9.85, 8.406, 10.239], [8.488, 5.259, 11.688], [6.322, 9.556, 6.406], [4.019, 7.942, 6.824], [8.679, 4.283, 8.68], [5.359, 5.78, 10.128], [9.327, 4.263, 12.642], [1.177, 5.092, 6.689], [6.14, 9.698, 8.024], [0.122, 8.522, 5.844], [10.632, 7.008, 14.567], [4.744, 5.787, 8.686], [5.435, 4.437, 6.071], [9.903, 0.354, 8.942], [5.315, 5.609, 11.727], [5.652, 0.36, 5.746], [0.051, 3.935, 6.467], [4.168, 4.43, 11.993], [9.838, 3.474, 7.862], [5.184, 2.951, 10.236], [8.956, 8.503, 7.88], [1.896, 1.856, 14.835], [10.546, 8.56, 13.986], [6.247, 2.282, 9.237], [4.578, 7.365, 8.261], [5.369, 8.294, 5.992], [9.338, 4.465, 5.513], [5.152, 8.746, 12.133], [8.583, 6.984, 5.602], [2.973, 9.179, 6.734], [1.68, 0.157, 10.418], [1.333, 9.26, 6.691], [5.412, 1.902, 7.908], [0.427, 2.475, 10.373], [9.041, 8.372, 6.258], [5.905, 9.113, 13.505], [1.845, 1.586, 6.589], [8.886, 6.806, 11.984], [5.596, 4.886, 7.633], [4.588, 2.828, 11.717], [5.785, 10.095, 9.543], [3.397, 1.702, 6.18], [0.811, 6.181, 11.14], [3.217, 5.222, 8.373], [0.969, 8.95, 8.248], [6.674, 5.241, 5.373], [7.934, 8.033, 23.693], [8.988, 9.086, 14.037], [11.89, 6.294, 24.066], [5.528, 6.275, 20.415], [9.244, 9.796, 18.426], [10.837, 2.717, 20.59], [3.832, 9.79, 24.114], [6.637, 9.782, 24.063], [4.151, 4.535, 22.29], [1.432, 4.546, 22.103], [5.504, 9.786, 20.408], [10.392, 1.103, 18.388], [3.833, 6.284, 24.108], [9.407, 1.036, 22.302], [7.933, 1.033, 23.69], [9.079, 9.786, 24.12], [1.476, 4.303, 19.972], [1.438, 1.037, 22.106], [10.98, 8.583, 18.263], [11.883, 2.797, 24.057], [4.157, 1.035, 22.298], [7.834, 2.722, 16.49], [6.688, 8.027, 22.105], [9.41, 8.04, 22.309], [4.33, 9.655, 18.349], [5.559, 2.817, 20.501], [5.03, 2.512, 16.26], [6.68, 4.532, 22.097], [3.827, 2.789, 24.108], [8.525, 7.804, 18.575], [6.647, 1.066, 20.012], [10.675, 9.83, 20.472], [9.106, 2.784, 17.997], [1.44, 8.051, 22.114], [3.052, 4.998, 18.987], [9.404, 4.541, 22.297], [5.271, 6.284, 22.58], [9.074, 2.786, 24.108], [10.522, 6.29, 22.593], [2.683, 4.538, 23.686], [4.006, 3.138, 17.955], [6.686, 1.029, 22.102], [2.922, 9.785, 16.954], [6.636, 6.278, 24.058], [4.524, 6.315, 18.605], [2.695, 10.079, 19.724], [1.52, 8.36, 19.931], [6.992, 8.034, 20.02], [6.632, 2.785, 24.056], [6.715, 7.638, 15.488], [2.571, 3.607, 16.692], [2.689, 8.04, 23.696], [2.684, 1.039, 23.691], [5.106, 1.154, 18.506], [5.273, 9.786, 22.585], [9.079, 6.283, 24.118], [10.517, 2.79, 22.583], [7.79, 0.948, 18.282], [11.889, 9.798, 24.077], [5.267, 2.786, 22.579], [8.035, 2.81, 19.835], [5.443, 9.951, 16.459], [8.01, 9.799, 20.065], [6.443, 1.181, 16.744], [8.138, 4.81, 18.238], [7.929, 4.534, 23.685], [11.785, 1.057, 19.916], [10.526, 9.79, 22.597], [4.158, 8.038, 22.302], [6.841, 4.426, 19.962], [2.559, 2.519, 19.313], [10.976, 6.352, 20.221], [10.273, 6.182, 16.991], [1.868, 7.757, 16.439], [1.26, 4.442, 14.446], [10.985, 8.462, 12.452], [5.69, 8.057, 18.478], [5.278, 5.338, 14.273], [3.514, 8.078, 14.621], [8.119, 6.143, 20.345], [10.453, 3.43, 16.223], [4.205, 6.527, 16.607], [10.072, 5.292, 15.318], [1.085, 9.388, 14.883], [5.507, 4.483, 18.355], [8.402, 9.646, 16.572], [3.353, 10.564, 14.814], [5.019, 6.996, 14.968], [6.758, 3.489, 14.42], [5.497, 2.278, 12.873], [10.467, 4.311, 18.732], [3.084, 7.743, 18.814], [8.358, 5.15, 15.069], [9.398, 6.07, 18.814], [7.4, 9.399, 14.984], [1.059, 4.058, 11.836]]}, "run_times": ["melt and quench of 2 cells with the learned potential PET-MAD, 64 runs (168 atoms): 2,417 to 5,120 s each on 4 vCPUs (AMD EPYC, Intel Xeon).", "r²SCAN relaxation, 127 runs (168 atoms): 125 to 1,059 s each on 16 vCPUs (AMD EPYC, Intel Xeon).", "HSE06 single point, 4 runs (168 atoms): 414 to 1,059 s each on 16 vCPUs (AMD EPYC, Intel Xeon)."]}